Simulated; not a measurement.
{"formula": "Y2RuSnSi", "space_group": "C2/m", "property": "orbital make-up of the electronic states", "method": {"name": "r²SCAN, with Löwdin's projections of the states", "program": "our DFT code", "known_error": "In our tests on 61 crystals, our DFT code and VASP agreed within 0.05 eV on a centre and 1 point on a share nine times in ten, but another choice of orbitals often changes a share by 10 to 60% of itself, and typically moves a centre by 0.1 eV, or by 0.3 for an early metal's d and 0.7 for a metal's p."}, "notes": ["Our DFT code projects the states on free atoms' orbitals, made orthogonal by Löwdin's method, and our own script averages over energy, so counts and shares are approximate.", "A shell's centre is the mean energy of the middle 80% of its filled states, over all its element's atoms, and its marks are the means around their 10% and 90% points. Its count includes its share of the bonds, so a formally empty shell has one too.", "Energies are from the Fermi level, and states are counted down to −12 eV, or −17 for Y 4d, Sn 5s, Sn 5p and Si 3p. A shell may have gaps between its marks, so its centre is a mean and needn't be a level. Weight in a distant band can pull a mark far out, and the centre too.", "Densities of states are of both spins, and are converged to about 5%, except beside narrow peaks and in dips. Those at the Fermi level are averaged over about 0.1 eV, so beside a steep edge they take in its tail.", "The rest of the states lies in shells that aren't named, such as most elements' outer s, or in no orbital, as between the atoms. Most metals' empty p shells aren't projected on, so their neighbours' counts and shares take in part of that weight.", "The d shell of Y is wide enough to take in part of the neighbours' states, so its weight in the filled states and at the Fermi level can be too high.", "These states are calculated without spin–orbit coupling, which would split Sn 5p."], "values": {"filled_shells": {"Y 4d": {"electrons_per_atom": 2.1, "centre_eV": -2.2, "lower_mark_eV": -6.6, "upper_mark_eV": -0.4}, "Ru 4d": {"electrons_per_atom": 7.5, "centre_eV": -2.34, "lower_mark_eV": -4.4, "upper_mark_eV": -0.8}, "Sn 5s": {"electrons_per_atom": 1.3, "centre_eV": -7.78, "lower_mark_eV": -9.0, "upper_mark_eV": -5.2}, "Sn 5p": {"electrons_per_atom": 3.0, "centre_eV": -2.41, "lower_mark_eV": -4.6, "upper_mark_eV": -0.9}, "Si 3p": {"electrons_per_atom": 2.8, "centre_eV": -3.25, "lower_mark_eV": -4.9, "upper_mark_eV": -1.0}}, "states_at_the_fermi_level_per_eV_per_atom": 0.51, "mean_states_per_eV_per_atom_in_ranges_from_the_fermi_level": {"−1.5 to 0 eV": 0.7, "−0.3 to 0 eV": 0.44, "0 to 0.3 eV": 0.51, "0 to 1.5 eV": 0.56}, "shares_at_the_fermi_level_percent": {"Y 4d": 55, "Ru 4d": 20, "Sn 5p": 10, "Si 3p": 9, "Sn 5s": 1, "the rest": 7}, "states_at_the_fermi_level_per_eV_per_atom_of_its_element": {"Y 4d": 0.7, "Ru 4d": 0.5, "Sn 5s": 0.018, "Sn 5p": 0.25, "Si 3p": 0.22}}, "structure": {"cell": {"a": 10.949, "b": 4.286, "c": 10.606, "beta": 118.43}, "sites": [["Y", "4i", 0.0011, 0, 0.1579], ["Y", "4i", 0.1889, 0, 0.6252], ["Ru", "4i", 0.2642, 0, 0.1156], ["Sn", "4i", 0.4799, 0, 0.6284], ["Si", "4i", 0.346, 0, 0.9375]], "relaxed_in": "r²SCAN", "starting_structure": "a calculated one from the Open Quantum Materials Database"}, "ground_state": {"method": "r²SCAN", "program": "our DFT code", "energy_above_hull_meV_per_atom": 54, "magnetic_order": "none"}, "notes_on_the_results": {"notes": ["Within 1.5 eV of the Fermi level the density of states, per eV and atom and averaged over about 0.1 eV, is highest (1.04) at the lower end of that range. Within 1.5 eV of the Fermi level it is lowest (0.37) at −0.30 eV."]}, "run_times": {"this_property": ["Our DFT code, r²SCAN single point with density of states (10 atoms, 9×9×9 k-mesh, 17×17×17 k-mesh for the density of states): 95 s on 16 vCPUs (AMD EPYC)."]}}